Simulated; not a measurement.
{"formula": "YTiCo11", "space_group": "Imm2", "property": "magnetic ground state among collinear orders", "method": {"name": "r²SCAN", "program": "dft", "known_error": "On metals of V to Ni other than oxides and halides in our tests, it told rightly whether a magnet has a net moment or is an antiferromagnet in 82 of 96, made strong magnets' net moments 14% too large on average, and gave moments to 13 of 22 that have no magnetic order. Its competing phases and elements may have used any of our builds. Put on one zero, their energies agreed within 0.13 meV per atom in nine of ten, but about one magnetic run in fifty ended in another state."}, "notes": ["The moments are spins alone, and a site's is that within a sphere whose radius is about 0.4 of its atom's shortest bond.", "A label such as Co1 counts that element's sites, in the structure's order.", "Moments that are too large can reverse the polarisation's sign, as they do in iron.", "r²SCAN puts the magnetic metals Cr, Fe and Co too low in energy beside many of their compounds, so one that has been made can seem unstable, most of all where that element is among its competing phases.", "In our tests r²SCAN made most magnetic metals' net moments too large, a few by over half. A weak moment can be several times too large, and even a large one may not be real."], "caution": "Some of these results are doubtful; see the notes after them.", "values": {"magnetic_order": "ferrimagnetic", "kind_of_order_is_decided_in_this_method": true, "net_moment_μB_per_formula_unit": 17.39, "magnetisation_T": 1.26, "site_moments_μB": {"Y": -0.24, "Ti": -0.58, "Co1": 1.71, "Co2": 1.83, "Co3": 1.66, "Co4": 1.81, "Co5": 1.97, "Co6": 1.88}, "spin_polarisation_at_fermi_level_percent": -39, "list_of_orders": [{"order": "parallel spins on Co1, Co2, Co3, Co4, Co5 and Co6 with Ti opposed", "energy_meV_per_magnetic_atom": 0}, {"order": "spins opposed in none of the Co6–Co6 pairs at 2.30 Å, none of the Co4–Co6 pairs at 2.37 Å, none at 2.42 Å, none of the Co3–Co6 pairs at 2.43 Å and all of the Co2–Co5 pairs at 2.52 Å", "energy_meV_per_magnetic_atom": 114}, {"order": "spins opposed in none of the Co6–Co6 pairs at 2.30 Å, none of the Co4–Co6 pairs at 2.37 Å, all at 2.42 Å, none of the Co3–Co6 pairs at 2.43 Å and none of the Co2–Co5 pairs at 2.52 Å", "energy_meV_per_magnetic_atom": 116}, {"order": "spins opposed in all of the Co6–Co6 pairs at 2.30 Å, half of the Co4–Co6 pairs at 2.37 Å, half at 2.42 Å, half of the Co3–Co6 pairs at 2.43 Å and none of the Co2–Co5 pairs at 2.52 Å", "energy_meV_per_magnetic_atom": 252}]}, "measured": ["Measured on YCo11Ti (I4/mmm): saturation magnetisation 0.93 T (298 K, spontaneous magnetic polarisation Js).", "Measured on YTiCo11 (alloy, I4/mmm): saturation moment per atom 1.208 μB (low-temperature magnetisation).", "Measured on YCo11Ti (ThMn12 type, I4/mmm): saturation moment per atom 1.35 μB (average per 3d transition metal atom).", "Measured on YCo11Ti (ThMn12 type, I4/mmm): saturation moment per atom 0.9762 μB (77 K)."], "structure": {"cell": {"a": 4.631, "b": 8.353, "c": 8.349}, "sites": [["Y", "2a", 0, 0, 0], ["Ti", "2a", 0, 0, 0.3751], ["Co", "2a", 0, 0, 0.6555], ["Co", "2b", 0, 0.5, 0.2743], ["Co", "2b", 0, 0.5, 0.7274], ["Co", "4d", 0, 0.2767, 0.5069], ["Co", "4d", 0, 0.3597, 0.0064], ["Co", "8e", 0.2478, 0.2456, 0.7534]], "relaxed_in": "r²SCAN", "starting_structure": "a calculated one from the Materials Project"}, "ground_state": {"method": "r²SCAN", "program": "dft", "energy_above_hull_meV_per_atom": 12}, "notes_on_the_results": {"notes": ["By their coarse meshes of k-points, the list's energies can be several meV off.", "The polarisation is averaged over about 0.1 eV, and is negative since it favours the minority spin.", "This is the lowest state found from 48 collinear starts. The list's distances and energies, per Co, are from rougher runs with fewer k-points, on the structure relaxed from parallel spins. With the two compared states relaxed and with the full k-points, the best other state whose large spins aren't parallel (spins opposed in none of the Co6–Co6 pairs at 2.30 Å, none of Co4–Co6 at 2.37 Å, all at 2.42 Å, none of Co3–Co6 at 2.43 Å and none of Co2–Co5 at 2.52 Å) lies 105 meV per Co higher. The list leaves out further states, from +132 up."]}}